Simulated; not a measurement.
{"formula": "Cu2O(SO4)", "space_group": "Pnnm", "property": "orbital make-up of the electronic states", "method": {"name": "r²SCAN+U (U = 3 eV on Cu), with Löwdin's projections of the states", "program": "our DFT code", "known_error": "In our tests on eleven compounds of Cr to Ni, VASP's U, which acts on other orbitals than our DFT code's, gave the d states 1 to 9 points more of the valence edge, in one made the lowest empty state another band's, and moved the d states' centre up by up to 0.4 eV and the anion's p down by up to 0.6 in the five where those were compared, while another choice of orbitals often changes a share by 10 to 60% of itself."}, "notes": ["Our DFT code projects the states on free atoms' orbitals, made orthogonal by Löwdin's method, and our own script averages over energy, so counts and shares are approximate.", "A shell's centre is the mean energy of the middle 80% of its filled states, over all its element's atoms, and its marks are the means around their 10% and 90% points. Its count includes its share of the bonds, so a formally empty shell has one too.", "What a shell has below the lowest energy that is counted, as in the 2s bands of N, O and F, is left out, so its count can be short.", "Energies are from the valence-band top, and states are counted down to −12 eV. A shell may have gaps between its marks, so its centre is a mean and needn't be a level. Weight in a distant band can pull a mark far out, and the centre too.", "The U lowers the filled states of the shell that it acts on and raises the empty ones, so these figures depend on its size.", "The shares of the highest filled and the lowest empty state are means over any states that are degenerate with them. Those within 0.3 eV can differ, since a flatter band nearby can outweigh that state.", "The rest of the states lies in shells that aren't named, such as most elements' outer s, or in no orbital, as between the atoms. Most metals' empty p shells aren't projected on, so their neighbours' counts and shares take in part of that weight.", "The remaining notes are on the crystal's structure and ground state.", "In our tests on ten oxides and oxychlorides of divalent Cu, the gap in r²SCAN with a U missed measured ones by 0.4 eV on average, and was from 1.0 too narrow to 0.4 too wide.", "r²SCAN+U can choose the wrong magnetic order, or give one to a crystal that really has none."], "caution": "The crystal's structure or ground state is in some doubt; see the notes after the results.", "structure": {"cell": {"a": 8.074, "b": 8.635, "c": 5.907}, "sites": [["Cu", "4e", 0, 0, 0.2333], ["Cu", "4g", 0.3434, 0.1226, 0], ["S", "4g", 0.2823, 0.7452, 0], ["O", "4g", 0.1226, 0.0893, 0], ["O", "4g", 0.3762, 0.5938, 0], ["O", "4g", 0.4088, 0.8734, 0], ["O", "8h", 0.1806, 0.7551, 0.2042]], "relaxed_in": "r²SCAN+U (U = 3 eV on Cu)", "starting_structure": "a calculated one from the Alexandria database"}, "values": {"filled_shells": {"Cu 3d": {"electrons_per_atom": 9.2, "centre_eV": -3.35, "lower_mark_eV": -5.5, "upper_mark_eV": -1.5}, "S 3p": {"electrons_per_atom": 1.2, "centre_eV": -7.79, "lower_mark_eV": -9.0, "upper_mark_eV": -4.2}, "O 2p": {"electrons_per_atom": 5.0, "centre_eV": -4.16, "lower_mark_eV": -8.5, "upper_mark_eV": -0.9}}, "shares_within_0.3_eV_of_the_valence_band_top_percent": {"O 2p": 74, "Cu 3d": 22, "the rest": 3}, "shares_within_0.3_eV_of_the_conduction_band_bottom_percent": {"Cu 3d": 67, "O 2p": 24, "S 3p": 1, "the rest": 9}, "shares_of_the_highest_filled_state_percent": {"O 2p": 75, "Cu 3d": 22, "the rest": 3}, "shares_of_the_lowest_empty_state_percent": {"Cu 3d": 69, "O 2p": 21, "S 3p": 1, "the rest": 9}}, "ground_state": {"method": "r²SCAN+U", "program": "our DFT code", "energy_above_hull_meV_per_atom": 64, "magnetic_order": "antiferromagnetic"}, "notes_on_the_results": {"notes": ["The remaining notes are on the crystal's structure and ground state.", "Another structure of this formula, a measured one (COD 9009694) in space group C2/m, lies 53 meV per atom below the crystal.", "The electrons with a U may settle in several states, and this is the lowest that a search found in this cell."]}, "run_times": {"this_property": ["Our DFT code, r²SCAN+U single point with density of states (64 atoms, 3×3×3 k-mesh, 252-point k-mesh for the density of states, spin-polarised): 6.4 min on 16 vCPUs (AMD EPYC)."]}}